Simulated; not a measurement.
{"material": "BaSi on 4H-SiC(000-1)", "family": "contacts to silicon carbide", "design": {"semiconductor": "4H-SiC", "face": "(000-1)", "contact": "BaSi"}, "name": "BaSi on 4H-SiC(000-1)", "semiconductor": "4H-SiC", "semiconductor_face": "(000-1)", "contact": "BaSi", "contact_structure": "relaxed from COD 2311051", "contact_space_group": "Cmcm", "spin": "none, so any magnetic order is left out", "terminating_element": null, "segregated_element": null, "method": "Periodic cells of alternating semiconductor and contact, each with two interfaces and its own orientation of the contact, which takes the strain. The learned potential PET-MAD chose each cell's endings and arrangement. Our DFT code then relaxed all but the semiconductor's middle in r²SCAN (PAW, 480 eV). A barrier joins r²SCAN's Fermi level to the bulk's HSE06 band edges through the electrostatic potential in that middle, with spin–orbit coupling in the valence edge. It is the named face's, and the interface energy is the mean of that face's and the opposite one's. The interface energy is against the bulk semiconductor and the strained contact, whose strain energy is the learned potential's, at the chemical potentials given, which are in the middle of any range that is left free, and against the pure element for any added atoms. That with no reservoir has each cell at the potentials that favour it least, of those that the two crystals allow. A relaxation has settled once its forces are under 0.12 eV/Å and the next step promises under 0.03 eV, or once they are under 0.35 eV/Å and two steps have gained under 0.03 eV.", "check_against_measurements": {"summary": "This method failed its comparison with measurements on such contacts. Against 8 published barriers of cleanly laid or reacted contacts on bare 6H-SiC, it was 0.39 eV off (root mean square), and 0.18 eV too high on average. Seven more, on oxygen-covered 3C-SiC, were 0.71 eV too low. Over all 15, the difference between two contacts was 0.51 eV off, which is worse than the 0.41 eV of predicting none, and had the right sign in only 12 of 23 pairs that differ by 0.2 eV or more. Most compounds, and interface energies, are unchecked. The calculated gaps are 0.11 to 0.14 eV under the measured ones in Hara's thesis (Kyoto University). So these values are this method's, and aren't known to be a real contact's.", "properties": {}}, "notes": ["on this polar face the barrier is rough, as the potential's slope in the semiconductor's middle is followed in a straight line to the face", "every interface is clean and at 0 K; the search lets the outer 3 to 4 Å of each crystal mix, which for a reactive metal can take up most or all of the contact, as that may be only 11 Å thick", "the search is short and can miss the lowest arrangement, and the barriers have no image lowering or band bending", "the k-mesh is shifted to leave out the zone's centre, so states at a band's very edge aren't sampled; a negative barrier means that the Fermi level lies in the band, and its size is rough", "VASP supplied the band edges' small steps from the k-mesh to the true extrema, and the spin–orbit shift", "the search could add or remove outer atoms, so the element that meets the contact needn't be the one that usually ends this face"], "electron_barrier_eV": 1.92, "hole_barrier_eV": 1.21, "hse06_band_gap_eV": 3.14, "interface_energy_J_per_m2": 1.72, "interface_energy_with_no_reservoir_J_per_m2": 1.78, "values_are": "means over the cells", "cells_without_a_result": 0, "barrier_standard_error_eV": 0.19, "barrier_standard_error_is": "from these cells' scatter", "chemical_potentials_against_the_elements_eV": {"Si": -0.36, "C": -0.36, "Ba": -0.71}, "cells": [{"contact_face": "(021)", "contact_strains_percent": [5.2, 5.1], "area_angstrom2": 41.0, "formula": "C45Ba8Si53", "electron_barrier_eV": 1.64, "hole_barrier_eV": 1.5, "interface_energy_J_per_m2": 1.5, "rough_electron_barrier_at_the_opposite_face_eV": 1.31, "k_mesh": [6, 4, 1], "largest_force_eV_per_angstrom": 0.056, "relaxation_settled": true, "thickest_mixed_layer_angstrom": 0.0, "contact_atoms": 16, "contact_atoms_over_3.6_angstrom_from_the_semiconductors": 10, "structure_from_the_learned_potential": {"lattice_angstrom": [[4.614, 2.664, 0.0], [-6.152, 5.327, 0.0], [0.686, 2.572, 36.042]], "species": ["Si", "Si", "Ba", "Ba", "Si", "Si", "Si", "Si", "Si", "Si", "C", "C", "C", "C", "C", "Si", "Si", "Si", "Si", "Si", "C", "C", "C", "C", "C", "Si", "Si", "Si", "Si", "Si", "C", "C", "C", "C", "C", "Si", "Si", "Si", "Si", "Si", "C", "C", "C", "C", "C", "Si", "Si", "Si", "Si", "Si", "C", "C", "C", "C", "C", "Si", "Si", "Si", "Si", "Si", "C", "C", "C", "C", "C", "Si", "Si", "Si", "Si", "Si", "C", "C", "C", "C", "C", "Si", "Si", "Si", "Si", "Si", "C", "C", "C", "C", "C", "Si", "Si", "Si", "Si", "Si", "C", "C", "C", "C", "C", "Si", "Ba", "Ba", "Si", "Si", "Ba", "Ba", "Si", "Si", "Ba", "Ba"], "cartesian_positions_angstrom": [[0.2, 2.933, -15.506], [1.398, 0.828, -14.694], [-1.39, 5.578, -13.331], [2.778, 3.839, -13.275], [-4.662, 6.201, -12.283], [0.061, 5.295, -10.476], [-1.548, 2.742, -10.48], [-6.093, 5.361, -10.376], [1.514, 2.588, -10.347], [-3.148, 5.351, -10.338], [-1.535, 6.213, -9.876], [3.073, 3.558, -9.882], [0.012, 3.535, -9.774], [-3.089, 3.579, -9.766], [-4.622, 6.212, -9.605], [3.076, 3.56, -7.907], [-1.533, 6.215, -7.902], [0.003, 3.551, -7.882], [-3.078, 3.558, -7.877], [-4.617, 6.215, -7.773], [1.544, 4.441, -7.278], [-1.534, 4.447, -7.277], [-3.06, 7.116, -7.258], [-0.02, 1.782, -7.245], [-4.62, 4.423, -7.241], [-0.011, 1.782, -5.346], [-4.616, 4.43, -5.344], [-3.067, 7.111, -5.35], [1.541, 4.44, -5.362], [-1.537, 4.445, -5.361], [1.537, 0.89, -4.732], [-3.072, 3.551, -4.729], [-1.54, 6.215, -4.721], [3.073, 3.553, -4.721], [-0.0, 3.558, -4.729], [1.538, 0.888, -2.832], [-3.076, 3.552, -2.832], [-1.538, 6.215, -2.832], [3.076, 3.552, -2.832], [0.0, 3.552, -2.832], [-3.076, 5.327, -2.209], [-1.538, 2.664, -2.209], [0.0, 5.327, -2.209], [0.0, 0.0, -2.209], [1.538, 2.664, -2.209], [-3.076, 5.327, -0.315], [-1.538, 2.664, -0.315], [0.0, 5.327, -0.315], [0.0, 0.0, -0.315], [1.538, 2.664, -0.315], [1.538, 0.888, 0.315], [-3.076, 3.552, 0.315], [-1.538, 6.215, 0.315], [3.076, 3.552, 0.315], [0.0, 3.552, 0.315], [1.538, 0.888, 2.203], [-3.076, 3.552, 2.203], [-1.538, 6.215, 2.203], [3.076, 3.552, 2.203], [0.0, 3.552, 2.203], [0.0, 1.776, 2.826], [-4.614, 4.44, 2.826], [-3.076, 7.103, 2.826], [1.538, 4.44, 2.826], [-1.538, 4.44, 2.826], [0.004, 1.777, 4.717], [-4.618, 4.438, 4.728], [-3.073, 7.1, 4.722], [1.537, 4.443, 4.722], [-1.541, 4.436, 4.727], [1.539, 0.892, 5.354], [-3.083, 3.552, 5.365], [-1.541, 6.207, 5.364], [3.079, 3.553, 5.339], [0.004, 3.549, 5.353], [3.092, 3.56, 7.214], [0.006, 3.552, 7.238], [1.544, 0.888, 7.241], [-1.55, 6.193, 7.259], [-3.096, 3.55, 7.261], [-6.149, 5.322, 7.837], [-1.536, 2.665, 7.844], [1.57, 2.681, 7.862], [-0.011, 5.297, 7.892], [-3.105, 5.329, 7.898], [-1.514, 7.908, 9.71], [-1.598, 2.716, 9.722], [1.622, 2.714, 9.744], [-0.036, 5.326, 9.82], [-3.091, 5.293, 9.837], [-1.557, 6.192, 10.38], [-3.105, 3.533, 10.377], [1.456, 0.957, 10.422], [0.019, 3.446, 10.44], [3.177, 3.606, 10.436], [0.016, 1.776, 11.492], [-2.882, 6.796, 12.715], [1.102, 4.99, 12.781], [-0.041, 1.793, 13.942], [-5.008, 5.07, 14.867], [-1.693, 4.634, 15.957], [2.46, 2.766, 16.148], [-4.984, 5.02, 17.327], [0.831, 5.599, 18.078], [-0.452, 2.476, 19.244], [-2.453, 5.946, 19.495]]}, "structure_relaxed_in_r2scan": {"lattice_angstrom": [[4.614, 2.664, 0.0], [-6.152, 5.327, 0.0], [0.739, 2.617, 36.019]], "species": ["Si", "Si", "Ba", "Ba", "Si", "Si", "Si", "Si", "Si", "Si", "C", "C", "C", "C", "C", "Si", "Si", "Si", "Si", "Si", "C", "C", "C", "C", "C", "Si", "Si", "Si", "Si", "Si", "C", "C", "C", "C", "C", "Si", "Si", "Si", "Si", "Si", "C", "C", "C", "C", "C", "Si", "Si", "Si", "Si", "Si", "C", "C", "C", "C", "C", "Si", "Si", "Si", "Si", "Si", "C", "C", "C", "C", "C", "Si", "Si", "Si", "Si", "Si", "C", "C", "C", "C", "C", "Si", "Si", "Si", "Si", "Si", "C", "C", "C", "C", "C", "Si", "Si", "Si", "Si", "Si", "C", "C", "C", "C", "C", "Si", "Ba", "Ba", "Si", "Si", "Ba", "Ba", "Si", "Si", "Ba", "Ba"], "cartesian_positions_angstrom": [[0.182, 2.851, -15.477], [1.373, 0.773, -14.676], [-1.466, 5.368, -13.278], [2.809, 3.728, -13.201], [-4.67, 6.15, -12.245], [0.086, 5.309, -10.518], [-1.542, 2.785, -10.547], [-6.094, 5.362, -10.355], [1.512, 2.586, -10.328], [-3.153, 5.362, -10.314], [-1.532, 6.219, -9.861], [3.072, 3.572, -9.887], [0.023, 3.548, -9.775], [-3.08, 3.595, -9.76], [-4.624, 6.217, -9.58], [3.075, 3.566, -7.916], [-1.532, 6.219, -7.902], [0.005, 3.556, -7.894], [-3.076, 3.564, -7.885], [-4.618, 6.218, -7.758], [1.544, 4.446, -7.272], [-1.533, 4.45, -7.269], [-3.059, 7.121, -7.248], [-0.019, 1.788, -7.236], [-4.618, 4.428, -7.227], [-0.013, 1.784, -5.346], [-4.616, 4.431, -5.341], [-3.064, 7.114, -5.349], [1.542, 4.441, -5.364], [-1.536, 4.446, -5.362], [1.538, 0.892, -4.73], [-3.07, 3.552, -4.726], [-1.539, 6.215, -4.717], [3.072, 3.555, -4.717], [0.001, 3.559, -4.727], [1.538, 0.888, -2.832], [-3.076, 3.552, -2.832], [-1.538, 6.215, -2.832], [3.076, 3.552, -2.832], [0.0, 3.552, -2.832], [-3.076, 5.327, -2.209], [-1.538, 2.664, -2.209], [0.0, 5.327, -2.209], [0.0, 0.0, -2.209], [1.538, 2.664, -2.209], [-3.076, 5.327, -0.315], [-1.538, 2.664, -0.315], [0.0, 5.327, -0.315], [0.0, 0.0, -0.315], [1.538, 2.664, -0.315], [1.538, 0.888, 0.315], [-3.076, 3.552, 0.315], [-1.538, 6.215, 0.315], [3.076, 3.552, 0.315], [0.0, 3.552, 0.315], [1.538, 0.888, 2.203], [-3.076, 3.552, 2.203], [-1.538, 6.215, 2.203], [3.076, 3.552, 2.203], [0.0, 3.552, 2.203], [0.0, 1.776, 2.826], [-4.614, 4.44, 2.826], [-3.076, 7.103, 2.826], [1.538, 4.44, 2.826], [-1.538, 4.44, 2.826], [0.005, 1.776, 4.717], [-4.616, 4.437, 4.727], [-3.073, 7.1, 4.72], [1.538, 4.441, 4.72], [-1.54, 4.436, 4.726], [1.54, 0.89, 5.353], [-3.081, 3.551, 5.362], [-1.54, 6.207, 5.36], [3.08, 3.552, 5.338], [0.005, 3.548, 5.349], [3.093, 3.558, 7.216], [0.007, 3.552, 7.236], [1.548, 0.887, 7.243], [-1.55, 6.193, 7.259], [-3.093, 3.55, 7.261], [-6.146, 5.323, 7.833], [-1.531, 2.664, 7.836], [1.569, 2.68, 7.86], [-0.009, 5.296, 7.887], [-3.103, 5.329, 7.9], [-1.514, 7.914, 9.705], [-1.593, 2.707, 9.711], [1.605, 2.704, 9.738], [-0.035, 5.328, 9.81], [-3.083, 5.29, 9.842], [-1.549, 6.196, 10.391], [-3.094, 3.527, 10.375], [1.448, 0.956, 10.431], [0.014, 3.441, 10.443], [3.171, 3.6, 10.424], [-0.002, 1.782, 11.508], [-2.91, 6.865, 12.681], [1.005, 5.052, 12.762], [-0.039, 1.836, 13.957], [-5.037, 5.095, 14.886], [-1.708, 4.657, 15.935], [2.457, 2.783, 16.144], [-4.967, 5.015, 17.356], [0.824, 5.573, 18.075], [-0.422, 2.446, 19.244], [-2.456, 5.924, 19.541]]}}, {"contact_face": "(010)", "contact_strains_percent": [5.2, -1.1], "area_angstrom2": 65.5, "formula": "C72Ba18Si90", "electron_barrier_eV": 2.28, "hole_barrier_eV": 0.85, "interface_energy_J_per_m2": 1.86, "rough_electron_barrier_at_the_opposite_face_eV": 0.83, "k_mesh": [6, 2, 1], "largest_force_eV_per_angstrom": 0.104, "relaxation_settled": true, "thickest_mixed_layer_angstrom": 0.0, "contact_atoms": 36, "contact_atoms_over_3.6_angstrom_from_the_semiconductors": 24, "structure_from_the_learned_potential": {"lattice_angstrom": [[4.614, 2.664, 0.0], [-6.152, 10.655, 0.0], [4.938, -3.317, 40.772]], "species": ["Ba", "Ba", "Ba", "Si", "Si", "Si", "Si", "Si", "Si", "Si", "Si", "Si", "Si", "Si", "C", "C", "C", "C", "C", "C", "C", "C", "Si", "Si", "Si", "Si", "Si", "Si", "Si", "Si", "C", "C", "C", "C", "C", "C", "C", "C", "Si", "Si", "Si", "Si", "Si", "Si", "Si", "Si", "C", "C", "C", "C", "C", "C", "C", "C", "Si", "Si", "Si", "Si", "Si", "Si", "Si", "Si", "C", "C", "C", "C", "C", "C", "C", "C", "Si", "Si", "Si", "Si", "Si", "Si", "Si", "Si", "C", "C", "C", "C", "C", "C", "C", "C", "Si", "Si", "Si", "Si", "Si", "Si", "Si", "Si", "C", "C", "C", "C", "C", "C", "C", "C", "Si", "Si", "Si", "Si", "Si", "Si", "Si", "Si", "C", "C", "C", "C", "C", "C", "C", "C", "Si", "Si", "Si", "Si", "Si", "Si", "Si", "Si", "C", "C", "C", "C", "C", "C", "C", "C", "Si", "Si", "Si", "Si", "Si", "Si", "Si", "Si", "C", "C", "C", "C", "C", "C", "C", "C", "Si", "Si", "Si", "Ba", "Ba", "Ba", "Ba", "Ba", "Ba", "Si", "Si", "Si", "Si", "Si", "Si", "Ba", "Ba", "Ba", "Ba", "Ba", "Ba", "Si", "Si", "Si", "Si", "Si", "Si", "Ba", "Ba", "Ba"], "cartesian_positions_angstrom": [[0.447, 1.629, -13.344], [-3.373, 8.985, -13.275], [-1.493, 5.437, -13.256], [-2.315, 12.075, -12.586], [0.006, 8.709, -12.336], [1.544, 4.526, -12.35], [-3.03, 10.779, -10.506], [-1.596, 13.231, -10.441], [-1.429, 8.031, -10.403], [1.53, 2.79, -10.431], [0.097, 5.287, -10.404], [-0.013, 10.553, -10.374], [3.012, 5.302, -10.366], [1.454, 8.005, -10.342], [-3.056, 8.907, -9.979], [1.504, 0.924, -9.945], [-1.519, 6.213, -9.923], [-0.042, 3.545, -9.75], [-1.501, 11.507, -9.716], [3.088, 3.535, -9.729], [1.533, 6.245, -9.702], [0.009, 8.879, -9.57], [1.525, 0.904, -7.945], [-3.069, 8.898, -7.929], [-1.526, 6.217, -7.903], [-0.015, 3.548, -7.86], [-1.532, 11.533, -7.848], [3.078, 3.546, -7.856], [1.536, 6.222, -7.828], [0.0, 8.88, -7.753], [-4.603, 9.782, -7.304], [-3.052, 7.128, -7.273], [-3.085, 12.419, -7.28], [0.003, 1.771, -7.26], [1.533, 4.435, -7.255], [-1.541, 4.456, -7.249], [-1.555, 9.768, -7.236], [-0.008, 7.09, -7.226], [-3.082, 12.427, -5.364], [0.004, 1.773, -5.355], [-1.548, 9.772, -5.341], [-4.607, 9.775, -5.371], [-0.003, 7.094, -5.334], [-3.063, 7.117, -5.353], [1.538, 4.436, -5.351], [-1.538, 4.447, -5.344], [-1.535, 11.551, -4.736], [1.539, 0.886, -4.728], [0.003, 8.884, -4.733], [-3.08, 8.884, -4.723], [1.54, 6.212, -4.723], [-1.541, 6.218, -4.716], [3.077, 3.548, -4.731], [-0.001, 3.55, -4.726], [-1.538, 11.543, -2.832], [1.538, 0.888, -2.832], [0.0, 8.879, -2.832], [-3.076, 8.879, -2.832], [1.538, 6.215, -2.832], [-1.538, 6.215, -2.832], [3.076, 3.552, -2.832], [0.0, 3.552, -2.832], [0.0, 10.655, -2.209], [-3.076, 10.655, -2.209], [-3.076, 5.327, -2.209], [-1.538, 7.991, -2.209], [-1.538, 2.664, -2.209], [0.0, 5.327, -2.209], [0.0, 0.0, -2.209], [1.538, 2.664, -2.209], [0.0, 10.655, -0.315], [-3.076, 10.655, -0.315], [-3.076, 5.327, -0.315], [-1.538, 7.991, -0.315], [-1.538, 2.664, -0.315], [0.0, 5.327, -0.315], [0.0, 0.0, -0.315], [1.538, 2.664, -0.315], [-1.538, 11.543, 0.315], [1.538, 0.888, 0.315], [0.0, 8.879, 0.315], [-3.076, 8.879, 0.315], [1.538, 6.215, 0.315], [-1.538, 6.215, 0.315], [3.076, 3.552, 0.315], [0.0, 3.552, 0.315], [-1.538, 11.543, 2.203], [1.538, 0.888, 2.203], [0.0, 8.879, 2.203], [-3.076, 8.879, 2.203], [1.538, 6.215, 2.203], [-1.538, 6.215, 2.203], [3.076, 3.552, 2.203], [0.0, 3.552, 2.203], [-3.076, 12.431, 2.826], [0.0, 1.776, 2.826], [-1.538, 9.767, 2.826], [-4.614, 9.767, 2.826], [0.0, 7.103, 2.826], [-3.076, 7.103, 2.826], [1.538, 4.44, 2.826], [-1.538, 4.44, 2.826], [-3.068, 12.435, 4.716], [0.001, 1.783, 4.719], [-1.538, 9.762, 4.729], [-4.607, 9.764, 4.719], [-0.006, 7.099, 4.734], [-3.077, 7.097, 4.732], [1.534, 4.44, 4.73], [-1.544, 4.441, 4.732], [-1.532, 11.547, 5.35], [1.545, 0.891, 5.329], [-0.004, 8.878, 5.36], [-3.08, 8.874, 5.36], [1.536, 6.21, 5.36], [-1.544, 6.211, 5.364], [3.083, 3.553, 5.35], [-0.006, 3.549, 5.36], [1.564, 0.901, 7.202], [-1.522, 11.545, 7.238], [3.088, 3.56, 7.238], [-0.018, 8.861, 7.264], [1.515, 6.205, 7.264], [-3.076, 8.862, 7.262], [-0.013, 3.556, 7.262], [-1.549, 6.206, 7.281], [-3.066, 10.663, 7.824], [1.552, 2.664, 7.825], [0.045, 0.023, 7.847], [-1.547, 7.986, 7.872], [-0.006, 5.317, 7.872], [1.514, 7.974, 7.874], [-0.023, 10.646, 7.894], [3.059, 5.308, 7.895], [-3.04, 10.596, 9.702], [1.508, 2.719, 9.705], [0.112, 0.061, 9.734], [-3.06, 5.333, 9.804], [-0.065, 5.302, 9.826], [-1.59, 7.943, 9.826], [3.078, 5.315, 9.823], [-4.62, 7.994, 9.822], [-3.095, 8.889, 10.34], [0.0, 3.525, 10.34], [-1.565, 6.196, 10.353], [-1.593, 11.628, 10.403], [3.125, 3.455, 10.405], [1.67, 0.961, 10.422], [-0.032, 8.87, 10.438], [1.516, 6.189, 10.439], [-2.995, 12.471, 11.54], [-0.007, 8.587, 12.32], [1.279, 6.35, 12.321], [-0.112, 2.355, 12.726], [-4.168, 9.374, 12.727], [-1.67, 6.141, 13.166], [1.452, 5.563, 15.664], [-0.6, 9.111, 15.665], [3.43, 1.968, 15.64], [-1.9, 5.993, 16.7], [-3.959, 9.537, 16.582], [0.139, 2.441, 16.584], [-0.861, 4.188, 18.025], [-2.944, 7.792, 18.024], [-4.989, 11.31, 17.955], [0.402, 7.323, 18.935], [-1.661, 10.878, 18.922], [2.454, 3.758, 18.922], [-0.87, 4.205, 21.558], [-2.942, 7.763, 21.564], [1.173, 0.647, 21.564], [0.403, 7.313, 22.477], [-1.66, 10.87, 22.499], [2.467, 3.756, 22.494], [1.445, 5.541, 23.867], [-0.642, 9.078, 23.863], [-2.672, 12.633, 23.903], [-1.904, 5.974, 24.773], [-3.997, 9.484, 24.85], [0.183, 2.466, 24.779]]}, "structure_relaxed_in_r2scan": {"lattice_angstrom": [[4.614, 2.664, 0.0], [-6.152, 10.655, 0.0], [4.95, -3.348, 40.781]], "species": ["Ba", "Ba", "Ba", "Si", "Si", "Si", "Si", "Si", "Si", "Si", "Si", "Si", "Si", "Si", "C", "C", "C", "C", "C", "C", "C", "C", "Si", "Si", "Si", "Si", "Si", "Si", "Si", "Si", "C", "C", "C", "C", "C", "C", "C", "C", "Si", "Si", "Si", "Si", "Si", "Si", "Si", "Si", "C", "C", "C", "C", "C", "C", "C", "C", "Si", "Si", "Si", "Si", "Si", "Si", "Si", "Si", "C", "C", "C", "C", "C", "C", "C", "C", "Si", "Si", "Si", "Si", "Si", "Si", "Si", "Si", "C", "C", "C", "C", "C", "C", "C", "C", "Si", "Si", "Si", "Si", "Si", "Si", "Si", "Si", "C", "C", "C", "C", "C", "C", "C", "C", "Si", "Si", "Si", "Si", "Si", "Si", "Si", "Si", "C", "C", "C", "C", "C", "C", "C", "C", "Si", "Si", "Si", "Si", "Si", "Si", "Si", "Si", "C", "C", "C", "C", "C", "C", "C", "C", "Si", "Si", "Si", "Si", "Si", "Si", "Si", "Si", "C", "C", "C", "C", "C", "C", "C", "C", "Si", "Si", "Si", "Ba", "Ba", "Ba", "Ba", "Ba", "Ba", "Si", "Si", "Si", "Si", "Si", "Si", "Ba", "Ba", "Ba", "Ba", "Ba", "Ba", "Si", "Si", "Si", "Si", "Si", "Si", "Ba", "Ba", "Ba"], "cartesian_positions_angstrom": [[0.466, 1.658, -13.364], [-3.363, 8.952, -13.274], [-1.492, 5.435, -13.287], [-2.3, 12.024, -12.537], [0.054, 8.671, -12.352], [1.527, 4.581, -12.371], [-3.026, 10.769, -10.491], [-1.596, 13.228, -10.431], [-1.432, 8.032, -10.434], [1.541, 2.776, -10.446], [0.104, 5.287, -10.412], [-0.027, 10.561, -10.403], [3.01, 5.3, -10.385], [1.443, 8.01, -10.359], [-3.063, 8.902, -9.954], [1.505, 0.913, -9.916], [-1.52, 6.208, -9.913], [-0.039, 3.539, -9.755], [-1.503, 11.51, -9.692], [3.09, 3.539, -9.721], [1.537, 6.25, -9.699], [0.002, 8.885, -9.577], [1.526, 0.902, -7.936], [-3.071, 8.895, -7.935], [-1.528, 6.214, -7.91], [-0.016, 3.544, -7.867], [-1.53, 11.532, -7.842], [3.08, 3.546, -7.857], [1.536, 6.229, -7.834], [-0.004, 8.882, -7.767], [-4.602, 9.78, -7.286], [-3.054, 7.124, -7.27], [-3.085, 12.422, -7.263], [0.004, 1.772, -7.252], [1.533, 4.437, -7.252], [-1.538, 4.455, -7.245], [-1.556, 9.766, -7.226], [-0.01, 7.092, -7.224], [-3.083, 12.426, -5.36], [0.005, 1.774, -5.355], [-1.55, 9.767, -5.342], [-4.606, 9.774, -5.366], [-0.006, 7.094, -5.338], [-3.062, 7.115, -5.355], [1.536, 4.438, -5.352], [-1.536, 4.448, -5.347], [-1.536, 11.548, -4.736], [1.538, 0.887, -4.726], [0.004, 8.883, -4.736], [-3.08, 8.882, -4.722], [1.54, 6.216, -4.726], [-1.541, 6.217, -4.716], [3.076, 3.55, -4.733], [-0.001, 3.551, -4.727], [-1.538, 11.543, -2.832], [1.538, 0.888, -2.832], [0.0, 8.879, -2.832], [-3.076, 8.879, -2.832], [1.538, 6.215, -2.832], [-1.538, 6.215, -2.832], [3.076, 3.552, -2.832], [0.0, 3.552, -2.832], [0.0, 10.655, -2.209], [-3.076, 10.655, -2.209], [-3.076, 5.327, -2.209], [-1.538, 7.991, -2.209], [-1.538, 2.664, -2.209], [0.0, 5.327, -2.209], [0.0, 0.0, -2.209], [1.538, 2.664, -2.209], [0.0, 10.655, -0.315], [-3.076, 10.655, -0.315], [-3.076, 5.327, -0.315], [-1.538, 7.991, -0.315], [-1.538, 2.664, -0.315], [0.0, 5.327, -0.315], [0.0, 0.0, -0.315], [1.538, 2.664, -0.315], [-1.538, 11.543, 0.315], [1.538, 0.888, 0.315], [0.0, 8.879, 0.315], [-3.076, 8.879, 0.315], [1.538, 6.215, 0.315], [-1.538, 6.215, 0.315], [3.076, 3.552, 0.315], [0.0, 3.552, 0.315], [-1.538, 11.543, 2.203], [1.538, 0.888, 2.203], [0.0, 8.879, 2.203], [-3.076, 8.879, 2.203], [1.538, 6.215, 2.203], [-1.538, 6.215, 2.203], [3.076, 3.552, 2.203], [0.0, 3.552, 2.203], [-3.076, 12.431, 2.826], [0.0, 1.776, 2.826], [-1.538, 9.767, 2.826], [-4.614, 9.767, 2.826], [0.0, 7.103, 2.826], [-3.076, 7.103, 2.826], [1.538, 4.44, 2.826], [-1.538, 4.44, 2.826], [-3.068, 12.434, 4.72], [0.0, 1.781, 4.722], [-1.538, 9.763, 4.731], [-4.608, 9.764, 4.722], [-0.003, 7.101, 4.735], [-3.077, 7.097, 4.731], [1.535, 4.441, 4.731], [-1.543, 4.44, 4.731], [-1.533, 11.547, 5.348], [1.545, 0.892, 5.328], [-0.003, 8.88, 5.355], [-3.08, 8.874, 5.354], [1.538, 6.211, 5.356], [-1.542, 6.212, 5.355], [3.083, 3.552, 5.348], [-0.006, 3.55, 5.354], [1.562, 0.901, 7.206], [-1.521, 11.543, 7.238], [3.086, 3.565, 7.238], [-0.015, 8.864, 7.26], [1.518, 6.208, 7.26], [-3.074, 8.863, 7.256], [-0.012, 3.56, 7.256], [-1.546, 6.21, 7.267], [-3.067, 10.662, 7.825], [1.55, 2.666, 7.825], [0.042, 0.023, 7.845], [-1.545, 7.987, 7.87], [-0.006, 5.322, 7.87], [1.52, 7.98, 7.868], [-0.02, 10.65, 7.891], [3.063, 5.311, 7.892], [-3.04, 10.599, 9.696], [1.508, 2.721, 9.696], [0.09, 0.051, 9.721], [-3.055, 5.338, 9.782], [-0.065, 5.309, 9.808], [-1.585, 7.942, 9.808], [3.076, 5.328, 9.815], [-4.612, 7.989, 9.814], [-3.091, 8.887, 10.357], [0.001, 3.533, 10.357], [-1.559, 6.202, 10.372], [-1.596, 11.624, 10.42], [3.118, 3.458, 10.42], [1.651, 0.952, 10.429], [-0.024, 8.867, 10.407], [1.516, 6.199, 10.408], [-3.019, 12.461, 11.52], [-0.014, 8.613, 12.282], [1.302, 6.334, 12.283], [-0.114, 2.278, 12.676], [-4.236, 9.412, 12.677], [-1.674, 6.137, 13.173], [1.44, 5.576, 15.634], [-0.59, 9.093, 15.634], [3.419, 1.961, 15.618], [-1.89, 5.997, 16.712], [-3.964, 9.517, 16.559], [0.12, 2.443, 16.561], [-0.866, 4.191, 18.053], [-2.945, 7.789, 18.051], [-4.992, 11.311, 17.949], [0.405, 7.324, 18.948], [-1.662, 10.871, 18.912], [2.446, 3.76, 18.914], [-0.874, 4.206, 21.563], [-2.94, 7.758, 21.566], [1.171, 0.65, 21.539], [0.405, 7.312, 22.497], [-1.656, 10.864, 22.493], [2.462, 3.759, 22.496], [1.446, 5.539, 23.906], [-0.652, 9.078, 23.894], [-2.677, 12.64, 23.901], [-1.904, 5.971, 24.799], [-4.014, 9.531, 24.825], [0.191, 2.443, 24.791]]}}, {"contact_face": "(001)", "contact_strains_percent": [5.2, 2.1], "area_angstrom2": 65.5, "formula": "C72Ba12Si88", "electron_barrier_eV": 1.85, "hole_barrier_eV": 1.29, "interface_energy_J_per_m2": 1.81, "rough_electron_barrier_at_the_opposite_face_eV": 1.19, "k_mesh": [6, 2, 1], "largest_force_eV_per_angstrom": 0.095, "relaxation_settled": true, "thickest_mixed_layer_angstrom": 0.0, "contact_atoms": 26, "contact_atoms_over_3.6_angstrom_from_the_semiconductors": 12, "structure_from_the_learned_potential": {"lattice_angstrom": [[4.614, 2.664, 0.0], [-6.152, 10.655, 0.0], [2.834, -1.188, 35.684]], "species": ["Si", "Si", "Ba", "Ba", "Ba", "Si", "Si", "Si", "Si", "Si", "Si", "Si", "Si", "Si", "Si", "Si", "C", "C", "C", "C", "C", "C", "C", "C", "Si", "Si", "Si", "Si", "Si", "Si", "Si", "Si", "C", "C", "C", "C", "C", "C", "C", "C", "Si", "Si", "Si", "Si", "Si", "Si", "Si", "Si", "C", "C", "C", "C", "C", "C", "C", "C", "Si", "Si", "Si", "Si", "Si", "Si", "Si", "Si", "C", "C", "C", "C", "C", "C", "C", "C", "Si", "Si", "Si", "Si", "Si", "Si", "Si", "Si", "C", "C", "C", "C", "C", "C", "C", "C", "Si", "Si", "Si", "Si", "Si", "Si", "Si", "Si", "C", "C", "C", "C", "C", "C", "C", "C", "Si", "Si", "Si", "Si", "Si", "Si", "Si", "Si", "C", "C", "C", "C", "C", "C", "C", "C", "Si", "Si", "Si", "Si", "Si", "Si", "Si", "Si", "C", "C", "C", "C", "C", "C", "C", "C", "Si", "Si", "Si", "Si", "Si", "Si", "Si", "Si", "C", "C", "C", "C", "C", "C", "C", "C", "Si", "Si", "Si", "Ba", "Ba", "Ba", "Si", "Si", "Ba", "Ba", "Si", "Si", "Si", "Si", "Ba", "Ba", "Ba", "Ba", "Si", "Si"], "cartesian_positions_angstrom": [[-0.726, 4.185, -14.579], [-1.62, 10.981, -14.298], [-2.691, 7.569, -13.666], [2.981, 3.418, -13.664], [0.922, 6.673, -13.075], [-3.366, 10.863, -12.721], [-5.137, 9.334, -12.457], [-0.201, 3.699, -12.3], [-1.49, 13.226, -10.43], [-1.496, 7.988, -10.458], [-3.051, 10.658, -10.388], [1.461, 2.663, -10.427], [-3.06, 5.427, -10.429], [-4.622, 8.053, -10.373], [-1.486, 2.714, -10.402], [-0.034, 5.248, -10.311], [3.081, 3.537, -9.95], [1.532, 6.223, -9.878], [1.522, 0.886, -9.804], [-3.052, 8.882, -9.779], [-0.005, 8.928, -9.78], [-1.512, 6.218, -9.742], [-1.555, 11.532, -9.685], [0.007, 3.524, -9.618], [3.076, 3.547, -7.92], [-4.624, 11.538, -7.883], [-3.066, 8.879, -7.878], [1.539, 6.23, -7.905], [0.002, 8.901, -7.882], [-1.543, 11.538, -7.827], [-1.53, 6.224, -7.861], [-0.001, 3.543, -7.785], [3.058, 1.787, -7.271], [0.012, 7.116, -7.273], [1.556, 4.449, -7.273], [-4.611, 9.77, -7.258], [-3.069, 7.109, -7.257], [-0.01, 1.752, -7.253], [-1.539, 9.764, -7.239], [-1.548, 4.444, -7.249], [-3.083, 12.438, -5.356], [-0.004, 1.764, -5.348], [-1.538, 9.764, -5.346], [-4.61, 9.769, -5.353], [0.006, 7.109, -5.359], [-3.075, 7.107, -5.354], [1.55, 4.446, -5.355], [-1.545, 4.445, -5.348], [-1.541, 11.547, -4.73], [1.538, 0.888, -4.725], [0.003, 8.881, -4.724], [-3.078, 8.88, -4.721], [1.537, 6.216, -4.724], [-1.534, 6.22, -4.728], [3.074, 3.552, -4.72], [0.003, 3.552, -4.737], [-1.538, 11.543, -2.832], [1.538, 0.888, -2.832], [0.0, 8.879, -2.832], [-3.076, 8.879, -2.832], [1.538, 6.215, -2.832], [-1.538, 6.215, -2.832], [3.076, 3.552, -2.832], [0.0, 3.552, -2.832], [0.0, 10.655, -2.209], [-3.076, 10.655, -2.209], [-3.076, 5.327, -2.209], [-1.538, 7.991, -2.209], [-1.538, 2.664, -2.209], [0.0, 5.327, -2.209], [0.0, 0.0, -2.209], [1.538, 2.664, -2.209], [0.0, 10.655, -0.315], [-3.076, 10.655, -0.315], [-3.076, 5.327, -0.315], [-1.538, 7.991, -0.315], [-1.538, 2.664, -0.315], [0.0, 5.327, -0.315], [0.0, 0.0, -0.315], [1.538, 2.664, -0.315], [-1.538, 11.543, 0.315], [1.538, 0.888, 0.315], [0.0, 8.879, 0.315], [-3.076, 8.879, 0.315], [1.538, 6.215, 0.315], [-1.538, 6.215, 0.315], [3.076, 3.552, 0.315], [0.0, 3.552, 0.315], [-1.538, 11.543, 2.203], [1.538, 0.888, 2.203], [0.0, 8.879, 2.203], [-3.076, 8.879, 2.203], [1.538, 6.215, 2.203], [-1.538, 6.215, 2.203], [3.076, 3.552, 2.203], [0.0, 3.552, 2.203], [-3.076, 12.431, 2.826], [0.0, 1.776, 2.826], [-1.538, 9.767, 2.826], [-4.614, 9.767, 2.826], [0.0, 7.103, 2.826], [-3.076, 7.103, 2.826], [1.538, 4.44, 2.826], [-1.538, 4.44, 2.826], [-3.081, 12.429, 4.728], [-0.001, 1.772, 4.732], [-1.538, 9.772, 4.718], [-4.615, 9.769, 4.729], [0.003, 7.102, 4.717], [-3.071, 7.106, 4.717], [1.536, 4.435, 4.724], [-1.539, 4.436, 4.727], [-1.542, 11.541, 5.356], [1.538, 0.885, 5.372], [0.003, 8.882, 5.335], [-3.069, 8.879, 5.353], [1.531, 6.21, 5.354], [-1.534, 6.22, 5.352], [3.07, 3.548, 5.355], [-0.002, 3.551, 5.359], [0.019, 8.893, 7.209], [-3.062, 8.884, 7.239], [-1.527, 6.215, 7.238], [-1.55, 11.542, 7.249], [1.525, 6.202, 7.245], [-0.005, 3.544, 7.255], [3.062, 3.542, 7.25], [1.528, 0.88, 7.278], [-4.604, 7.997, 7.837], [-3.072, 5.332, 7.821], [-1.499, 8.009, 7.863], [-1.545, 2.66, 7.848], [4.593, 2.656, 7.867], [-3.071, 10.627, 7.893], [1.527, 2.662, 7.893], [-0.027, 5.319, 7.901], [-0.035, 10.712, 9.712], [1.55, 7.919, 9.693], [-1.434, 8.031, 9.747], [3.01, 5.35, 9.74], [-3.088, 10.676, 9.823], [-6.145, 10.638, 9.785], [1.522, 2.596, 9.823], [-0.012, 5.328, 9.839], [1.503, 6.223, 10.331], [-1.532, 11.536, 10.391], [3.043, 3.565, 10.38], [0.11, 8.943, 10.422], [-4.62, 11.499, 10.378], [-1.605, 6.275, 10.418], [-3.041, 8.761, 10.453], [-0.03, 3.521, 10.427], [-3.03, 7.05, 11.491], [2.996, 4.102, 12.151], [-0.195, 3.253, 12.311], [-1.676, 9.984, 12.658], [0.474, 6.479, 12.99], [-5.134, 10.55, 12.928], [1.814, 3.112, 13.782], [-3.212, 7.24, 13.879], [-1.243, 8.945, 15.876], [-0.823, 2.532, 15.354], [2.939, 1.506, 15.334], [-2.436, 5.667, 15.673], [2.264, 2.678, 17.338], [-3.1, 6.769, 17.771], [0.356, 6.066, 17.684], [-5.017, 9.993, 17.315], [-1.475, 9.196, 19.824], [-0.522, 2.221, 19.227], [2.981, 1.519, 19.356], [-2.386, 5.513, 19.782]]}, "structure_relaxed_in_r2scan": {"lattice_angstrom": [[4.614, 2.664, 0.0], [-6.152, 10.655, 0.0], [2.792, -1.1, 35.751]], "species": ["Si", "Si", "Ba", "Ba", "Ba", "Si", "Si", "Si", "Si", "Si", "Si", "Si", "Si", "Si", "Si", "Si", "C", "C", "C", "C", "C", "C", "C", "C", "Si", "Si", "Si", "Si", "Si", "Si", "Si", "Si", "C", "C", "C", "C", "C", "C", "C", "C", "Si", "Si", "Si", "Si", "Si", "Si", "Si", "Si", "C", "C", "C", "C", "C", "C", "C", "C", "Si", "Si", "Si", "Si", "Si", "Si", "Si", "Si", "C", "C", "C", "C", "C", "C", "C", "C", "Si", "Si", "Si", "Si", "Si", "Si", "Si", "Si", "C", "C", "C", "C", "C", "C", "C", "C", "Si", "Si", "Si", "Si", "Si", "Si", "Si", "Si", "C", "C", "C", "C", "C", "C", "C", "C", "Si", "Si", "Si", "Si", "Si", "Si", "Si", "Si", "C", "C", "C", "C", "C", "C", "C", "C", "Si", "Si", "Si", "Si", "Si", "Si", "Si", "Si", "C", "C", "C", "C", "C", "C", "C", "C", "Si", "Si", "Si", "Si", "Si", "Si", "Si", "Si", "C", "C", "C", "C", "C", "C", "C", "C", "Si", "Si", "Si", "Ba", "Ba", "Ba", "Si", "Si", "Ba", "Ba", "Si", "Si", "Si", "Si", "Ba", "Ba", "Ba", "Ba", "Si", "Si"], "cartesian_positions_angstrom": [[-0.653, 4.036, -14.57], [-1.621, 10.984, -14.306], [-2.722, 7.534, -13.585], [3.029, 3.341, -13.706], [0.889, 6.648, -13.018], [-3.385, 10.833, -12.743], [-5.154, 9.323, -12.449], [-0.162, 3.637, -12.271], [-1.501, 13.223, -10.425], [-1.471, 7.993, -10.53], [-3.056, 10.651, -10.392], [1.441, 2.671, -10.421], [-3.047, 5.47, -10.475], [-4.621, 8.048, -10.372], [-1.487, 2.715, -10.395], [-0.03, 5.247, -10.29], [3.07, 3.537, -9.942], [1.536, 6.234, -9.876], [1.515, 0.889, -9.808], [-3.051, 8.885, -9.776], [0.005, 8.936, -9.764], [-1.494, 6.226, -9.735], [-1.564, 11.531, -9.684], [0.002, 3.526, -9.597], [3.069, 3.545, -7.912], [-4.629, 11.537, -7.887], [-3.06, 8.878, -7.889], [1.538, 6.238, -7.911], [0.002, 8.905, -7.888], [-1.549, 11.536, -7.832], [-1.528, 6.229, -7.868], [-0.005, 3.545, -7.774], [3.053, 1.784, -7.263], [0.013, 7.118, -7.263], [1.552, 4.454, -7.264], [-4.612, 9.768, -7.256], [-3.068, 7.111, -7.249], [-0.014, 1.752, -7.246], [-1.539, 9.768, -7.229], [-1.548, 4.447, -7.237], [-3.085, 12.436, -5.354], [-0.006, 1.762, -5.346], [-1.539, 9.765, -5.346], [-4.61, 9.767, -5.355], [0.006, 7.11, -5.36], [-3.074, 7.108, -5.356], [1.549, 4.449, -5.354], [-1.548, 4.446, -5.346], [-1.542, 11.548, -4.729], [1.536, 0.887, -4.724], [0.003, 8.882, -4.722], [-3.077, 8.88, -4.719], [1.536, 6.217, -4.72], [-1.534, 6.221, -4.725], [3.072, 3.551, -4.719], [0.002, 3.551, -4.737], [-1.538, 11.543, -2.832], [1.538, 0.888, -2.832], [0.0, 8.879, -2.832], [-3.076, 8.879, -2.832], [1.538, 6.215, -2.832], [-1.538, 6.215, -2.832], [3.076, 3.552, -2.832], [0.0, 3.552, -2.832], [0.0, 10.655, -2.209], [-3.076, 10.655, -2.209], [-3.076, 5.327, -2.209], [-1.538, 7.991, -2.209], [-1.538, 2.664, -2.209], [0.0, 5.327, -2.209], [0.0, 0.0, -2.209], [1.538, 2.664, -2.209], [0.0, 10.655, -0.315], [-3.076, 10.655, -0.315], [-3.076, 5.327, -0.315], [-1.538, 7.991, -0.315], [-1.538, 2.664, -0.315], [0.0, 5.327, -0.315], [0.0, 0.0, -0.315], [1.538, 2.664, -0.315], [-1.538, 11.543, 0.315], [1.538, 0.888, 0.315], [0.0, 8.879, 0.315], [-3.076, 8.879, 0.315], [1.538, 6.215, 0.315], [-1.538, 6.215, 0.315], [3.076, 3.552, 0.315], [0.0, 3.552, 0.315], [-1.538, 11.543, 2.203], [1.538, 0.888, 2.203], [0.0, 8.879, 2.203], [-3.076, 8.879, 2.203], [1.538, 6.215, 2.203], [-1.538, 6.215, 2.203], [3.076, 3.552, 2.203], [0.0, 3.552, 2.203], [-3.076, 12.431, 2.826], [0.0, 1.776, 2.826], [-1.538, 9.767, 2.826], [-4.614, 9.767, 2.826], [0.0, 7.103, 2.826], [-3.076, 7.103, 2.826], [1.538, 4.44, 2.826], [-1.538, 4.44, 2.826], [-3.078, 12.428, 4.725], [0.0, 1.771, 4.73], [-1.536, 9.77, 4.717], [-4.614, 9.768, 4.728], [0.004, 7.101, 4.717], [-3.069, 7.105, 4.718], [1.537, 4.434, 4.721], [-1.537, 4.434, 4.726], [-1.54, 11.54, 5.353], [1.541, 0.884, 5.365], [0.005, 8.881, 5.334], [-3.067, 8.878, 5.35], [1.532, 6.208, 5.351], [-1.532, 6.218, 5.35], [3.072, 3.548, 5.351], [0.001, 3.55, 5.354], [0.021, 8.891, 7.211], [-3.059, 8.887, 7.238], [-1.524, 6.212, 7.238], [-1.546, 11.543, 7.247], [1.528, 6.2, 7.244], [-0.003, 3.543, 7.249], [3.065, 3.541, 7.246], [1.531, 0.879, 7.271], [-4.598, 7.996, 7.832], [-3.069, 5.33, 7.821], [-1.499, 8.007, 7.861], [-1.54, 2.658, 7.844], [4.596, 2.658, 7.862], [-3.068, 10.629, 7.892], [1.528, 2.661, 7.88], [-0.023, 5.315, 7.898], [-0.023, 10.702, 9.705], [1.553, 7.914, 9.689], [-1.447, 8.016, 9.74], [3.016, 5.343, 9.732], [-3.082, 10.685, 9.821], [-6.138, 10.633, 9.774], [1.519, 2.601, 9.802], [-0.005, 5.325, 9.831], [1.513, 6.216, 10.344], [-1.52, 11.537, 10.395], [3.045, 3.558, 10.347], [0.11, 8.931, 10.417], [-4.62, 11.509, 10.377], [-1.605, 6.264, 10.419], [-3.039, 8.752, 10.465], [-0.026, 3.524, 10.425], [-3.011, 7.019, 11.511], [3.058, 3.975, 12.148], [-0.256, 3.22, 12.296], [-1.599, 9.974, 12.61], [0.498, 6.454, 12.96], [-4.998, 10.566, 12.898], [1.705, 3.217, 13.757], [-3.169, 7.197, 13.906], [-1.189, 8.886, 15.846], [-0.871, 2.551, 15.329], [2.798, 1.681, 15.336], [-2.422, 5.625, 15.729], [2.204, 2.781, 17.412], [-3.115, 6.802, 17.79], [0.339, 6.112, 17.794], [-5.058, 10.048, 17.242], [-1.49, 9.227, 19.862], [-0.541, 2.245, 19.322], [2.94, 1.521, 19.354], [-2.492, 5.588, 19.879]]}}], "notes_on_the_results": {"notes": ["the search could add or remove atoms at the chemical potentials given, as if from a reservoir, and the interface energy includes what that gained; had the two crystals been their only source, with pure elements left over, the same cells would give 1.78 J/m², or less if those elements reacted in turn"]}, "run_times": ["structure search with the learned potential PET-MAD, 3 runs (106 to 180 atoms): 590 to 1,371 s each on 16 vCPUs (AMD EPYC).", "r²SCAN relaxation in our DFT code, 3 runs (106 to 180 atoms): 126 to 475 s each on 16 vCPUs (AMD EPYC).", "r²SCAN single point in our DFT code (106 atoms): 358 s on 16 vCPUs (Intel Xeon).", "r²SCAN single point in our DFT code, 2 runs (172 to 180 atoms): 96 to 117 s each on 16 vCPUs (AMD EPYC)."]}